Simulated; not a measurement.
{"formula": "ZnFe(PO4)2", "space_group": "P2_1/m", "property": "lattice thermal conductivity", "of": {"temperature_K": 600}, "method": {"name": "the phonons' Boltzmann equation with three-phonon, four-phonon and isotope scattering but none by electrons or spins, and wave-like tunnelling between branches, on forces from r²SCAN+U", "program": "The DFT code, phono3py 4.13 and FourPhonon 1.3, with our own scripts for the force constants", "known_error": "In our test on six metals, against the lattice's part in published calculations that have the electrons' scattering, three came within 15% and three were about 2 to 4 times too high, and four carbides and nitrides that we checked for their high values were 4 to 9 times too high."}, "notes": ["The crystal is taken as perfectly ordered, and any mixing of its elements on one kind of site, as in a solid solution, would usually lower the conductivity, and greatly if their masses differ widely.", "The conductivity is a mean over directions, for the perfect lattice as it is at 0 K, whether or not that survives to this temperature.", "The force constants were fitted to the forces in 70 randomly displaced supercells, without the long-range forces of Born charges, which need a gap.", "The forces are those of the ferromagnetic state that was calculated, at 0 K. Heat that the spins carry is left out, and so is their scattering of phonons. That scattering would lower the lattice's part, above all where the spins are disordered.", "The strongest bonds set the cubic forces' share, which says little of a loosely held atom.", "The carriers' medians are weighted by the heat that each mode carries, and that of the free path needn't be the product of the other two. These medians follow whichever modes still carry the heat, so more scattering can raise them.", "Branches are counted from the lowest at each wavevector.", "The phonons' mesh has 315 wavevectors, and a listed mode's share of the heat is that of all its equivalent wavevectors together. The modes nearest Γ also stand for the longer waves that the mesh misses, so their shares, and those of the lowest frequencies, depend on the mesh. The four-phonon rates are sampled at random, so the lifetime and share of a mode that is scattered mostly that way can be far off.", "Tunnelling between branches is in the conductivity, and is left out of the shares of the heat and of the medians.", "An element's sites are numbered in the order in which the structure lists them.", "The heat capacity and the diffusivity too are the vibrations' alone.", "The supercells' electrons are smeared by 0.2 eV, which weakens any anomaly that comes from the Fermi surface.", "Wavevectors q are in the reciprocal axes of the conventional cell.", "The remaining notes are on the crystal's structure and ground state.", "r²SCAN+U can choose the wrong magnetic order, or give one to a crystal that really has none."], "caution": "Some of these results are doubtful; see the notes after them.", "structure": {"cell": {"a": 4.802, "b": 5.834, "c": 9.756, "beta": 90.25}, "sites": [["Zn", "2e", 0.0822, 0.25, 0.2188], ["Fe", "2e", 0.4352, 0.25, 0.7219], ["P", "2e", 0.6031, 0.25, 0.407], ["P", "2e", 0.8819, 0.25, 0.9059], ["O", "2e", 0.1935, 0.25, 0.8772], ["O", "2e", 0.2898, 0.25, 0.3889], ["O", "2e", 0.6672, 0.25, 0.5612], ["O", "2e", 0.8397, 0.25, 0.0596], ["O", "4f", 0.2725, 0.5478, 0.166], ["O", "4f", 0.2548, 0.541, 0.6629]], "relaxed_in": "r²SCAN+U (U = 2.5 eV on Fe)", "starting_structure": "a calculated one from the Alexandria database"}, "values": {"conductivity_W_per_m_K": 1.7, "conductivity_by_axis_W_per_m_K": {"a": 1.8, "b": 1.6, "c": 1.6}, "principal_conductivities_W_per_m_K": [1.4, 1.6, 2.0], "isotopically_pure_conductivity_W_per_m_K": 1.7, "conductivity_in_100_nm_grains_W_per_m_K": 1.5, "conductivity_by_axis_within_one_100_nm_grain_W_per_m_K": {"a": 1.5, "b": 1.5, "c": 1.4}, "frequency_below_which_heat_is_carried_in_100_nm_grains_cm-1": {"50%": 62, "90%": 215}, "percent_of_heat_by_the_lowest_three_branches_in_100_nm_grains": 69, "lattice_thermal_diffusivity_mm2_per_s": 0.53, "isochoric_heat_capacity_MJ_per_m3_K": 3.2, "heat_carriers": {"median_free_path_nm": 11, "median_speed_km_per_s": 3.1, "median_lifetime_ps": 3.1, "percent_of_heat_capacity_that_carries_half_the_heat": 0.43}, "frequency_below_which_heat_is_carried_cm-1": {"50%": 54, "90%": 179}, "percent_of_heat_by_frequency_cm-1": {"0 to 50": 42, "50 to 100": 36, "100 to 150": 8, "150 to 200": 5, "200 to 250": 2, "250 to 300": 2, "300 to 350": 2, "over 350": 3}, "percent_of_heat_by_branch": {"1": 18, "2": 33, "3": 24, "4": 3, "5": 3, "6": 2, "7 to 72": 18}, "modes_that_carry_the_most_heat": [{"branch": 3, "at": "q = (1/9, 0, 0)", "equivalent_wavevectors": 2, "frequency_cm-1": 41, "speed_km_per_s": 5.1, "lifetime_ps": 17, "percent_of_heat": 6.7}, {"branch": 2, "at": "q = (1/9, 1/7, 0)", "equivalent_wavevectors": 4, "frequency_cm-1": 43, "speed_km_per_s": 3.9, "lifetime_ps": 11, "percent_of_heat": 4.3}, {"branch": 2, "at": "q = (0, 1/7, 0)", "equivalent_wavevectors": 2, "frequency_cm-1": 29, "speed_km_per_s": 3.5, "lifetime_ps": 16, "percent_of_heat": 3.5}, {"branch": 2, "at": "q = (1/9, 0, 0)", "equivalent_wavevectors": 2, "frequency_cm-1": 26, "speed_km_per_s": 3.4, "lifetime_ps": 20, "percent_of_heat": 3.4}, {"branch": 3, "at": "q = (0, 0, 1/5)", "equivalent_wavevectors": 2, "frequency_cm-1": 34, "speed_km_per_s": 4.0, "lifetime_ps": 12, "percent_of_heat": 2.5}, {"branch": 1, "at": "q = (0, 0, 1/5)", "equivalent_wavevectors": 2, "frequency_cm-1": 21, "speed_km_per_s": 2.9, "lifetime_ps": 22, "percent_of_heat": 2.4}, {"branch": 2, "at": "q = (1/9, 0, 1/5)", "equivalent_wavevectors": 2, "frequency_cm-1": 35, "speed_km_per_s": 3.3, "lifetime_ps": 15, "percent_of_heat": 2.1}, {"branch": 2, "at": "q = (1/9, 0, −1/5)", "equivalent_wavevectors": 2, "frequency_cm-1": 32, "speed_km_per_s": 3.1, "lifetime_ps": 16, "percent_of_heat": 1.9}], "heat_capacity_weighted_anharmonic_linewidth_percent_of_frequency": 6.1, "cubic_forces_at_classical_thermal_displacements_percent_of_harmonic": 22, "four_phonon_percent_of_heat_carrying_phonons_scattering": 19, "tunnelling_percent_of_conductivity": 30}, "ground_state": {"method": "r²SCAN+U", "program": "dft", "energy_above_hull_meV_per_atom": 101, "magnetic_order": "ferromagnetic"}, "notes_on_the_results": {"notes": ["The direction of the lowest principal value lies 31° from c.", "In r²SCAN+U the crystal has no gap, or one of under 0.1 eV. Heat that electrons carry, which is most of a good metal's, is left out, and so is their scattering of phonons. In our test, InAs, InSb and black phosphorus, whose calculated gaps are under 0.1 eV, came within 13% of their measured conductivities. Cu, TiC and θ-TaN came within 15% of the lattice's part in published calculations that have that scattering, but W was 4 times as high. Al was about 2 to 3.5 times as high as published even without it. TiN, HfN, TaC and NbC, which were checked for their high values, were 4 to 9 times as high as published lattice parts.", "The conductivity would be 19% higher without four-phonon scattering, and 1% lower in the relaxation-time approximation.", "Our own correction for the longest sound waves, which phono3py's mesh samples poorly, gives 12% of the conductivity.", "The grains' walls are taken to scatter every phonon. The conductivity in grains includes 0.50 W/(m K) of tunnelling, which was calculated again with the walls' scattering added to the modes' widths. The values by axis within one grain include tunnelling.", "Tunnelling isn't calculated again for the mean values without four-phonon scattering and with one isotope of each element, but is held at 0.50 W/(m K).", "By the fitted force constants, the lowest optical mode at Γ is 59 cm⁻¹, moving the atoms mostly along a, with 37% of its kinetic energy on Zn, 33% on O (13% on O5), 16% on Fe and 14% on P; and the lowest mode of the waves that double the cell, at q = (0, 0, 1/2), is 42 cm⁻¹, moving the atoms mostly along a, with 37% of its kinetic energy on O (11% on O5 and 10% on O6), 28% on Zn, 19% on P (11% on P1) and 16% on Fe. A mode can be low because its atoms are heavy, so these shares needn't show which atom is held most loosely.", "At 600 K its phonons are strongly damped. Heat then also shifts their frequencies, which is left out, and can change the value by a third or more.", "A separate calculation of its harmonic spectrum, by frozen waves, found no imaginary mode at its own wavevectors.", "The remaining notes are on the crystal's structure and ground state.", "The ground state's Fermi level lies about 0.4 eV below a gap of about 2.1 eV, with 2 holes between them for every 24 atoms.", "The crystal comes out as a metal with its U, which suits insulators: a U favours moments, and an order of charges or orbitals that would open a gap can be missed."]}, "run_times": {"this_property": ["Drawing of randomly displaced supercells: 3 s on 4 vCPUs (AMD EPYC).", "r²SCAN+U single point, 74 runs (spin-polarised): from 71 s (72 atoms, 36 k-points) to 14 min (120 atoms, 48 k-points) on 16 vCPUs (Intel Xeon), summing to 3.6 h.", "phono3py and FourPhonon, phonon Boltzmann transport with three-phonon scattering and randomly sampled four-phonon processes, after a fit of force constants to given forces (24 atoms, 315 three-phonon q-points): 11 min on 16 vCPUs (AMD EPYC).", "Together these used 60 vCPU-hours."]}}